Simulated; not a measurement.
{"formula": "Cu2CdSnTe4", "space_group": "I-42m", "property": "core-level shift in X-ray photoemission", "of": {"line": "Te 3d", "reference": "NiTe₂, in space group 164"}, "method": {"name": "r²SCAN without spin–orbit coupling, with a core electron taken out of one atom in a supercell of 64 atoms, and the valence electrons relaxed (ΔSCF). Our own script subtracts the reference crystal's result", "program": "VASP 6.6.1, with our DFT code and pydefect 0.10.1 for a charged supercell's images", "known_error": "In our tests on 31 lines of mostly covalent crystals with a gap and no oxygen or halogen, it missed the measured shifts by 0.3 eV on average, usually too high, and by about 0.9 in diamond, AlN and ZnS, while in ionic oxides most shifts were about 1 eV too high."}, "notes": ["The hole leaves the supercell charged. The screening part includes a correction of +0.12 eV for its periodic images, with the electrons' permittivity of 13.9 to 15.6 that our DFT code gives in r²SCAN.", "Counted from the valence band's top, as the known error's measurements of such crystals are too, a shift tells as much of that top as of the atom's charge. Counted from the Fermi level, as most spectra are, the line would lie higher by up to that top's real distance from the conduction band. The top is r²SCAN's, whose error differs between kinds of state, so a small shift between two crystals with unlike tops may be the functional's.", "If the valence band's top is mainly of the p states of Te, spin–orbit coupling would raise it, and the shift with it, by tenths of an eV.", "A positive shift is a higher binding energy than the reference's. The initial-state part is from the level's depth in the ground state, and the screening part is positive where the hole is screened less well than in the reference. Satellites, vibrations and surfaces are left out.", "The level's depth is from the crystal's own cell, and the screening part from two runs of the supercell with the same settings, with the hole and without. There the hole's atom is a species of its own, and the others may have softer PAW files.", "The reference was calculated at its measured structure.", "The remaining notes are on the crystal's structure and ground state.", "r²SCAN+rVV10 puts Cu's and Ag's filled d levels too high, so such a compound's gap is typically 0.6 to 1.1 eV too narrow, and can close.", "With spin–orbit coupling a gap in r²SCAN+rVV10 is usually too narrow, so it needn't be nearer the real one than the gap without."], "structure": {"cell": {"a": 6.218, "c": 12.299}, "sites": [["Cu", "4d", 0, 0.5, 0.25], ["Cd", "2a", 0, 0, 0], ["Sn", "2b", 0, 0, 0.5], ["Te", "8i", 0.2479, 0.2479, 0.358]], "relaxed_in": "r²SCAN+rVV10", "starting_structure": "a calculated one from the Materials Project"}, "values": {"binding_energy_from_the_valence_band_top_eV": 572.86, "binding_energy_shift_eV": 0.24, "initial_state_part_eV": -0.45, "screening_part_eV": 0.69, "counted_from": "the valence band's top", "reference_counted_from": "the Fermi level"}, "ground_state": {"method": "r²SCAN+rVV10", "program": "our DFT code", "energy_above_hull_meV_per_atom": 12, "magnetic_order": "none"}, "run_times": {"this_property": ["Our DFT code, r²SCAN DFPT permittivity and Born charges with their ground state (8 atoms, 147 k-points, 9×9×9 k-mesh for the density and further k-points of its own for the field's response): 71 s on 16 vCPUs (AMD EPYC).", "pydefect, image-charge correction: 2 s on 4 vCPUs (AMD EPYC).", "Its runs, timed or not, include those on its reference."]}}